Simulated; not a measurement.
{"material": "CoAl(110) on N-ended Ta₂N(−12−11) (ε-Fe₂N structure)", "family": "metal films on conducting carbides and nitrides", "design": {"metal": "CoAl(110)", "substrate": "Ta2N(-12-11):N"}, "interface": "CoAl(110) on N-ended Ta₂N(−12−11) (ε-Fe₂N structure)", "metal_structure": "caesium chloride", "model": "A clean film on a clean face, at 0 K. It is strained to a common cell with at least six of its atoms to a layer, and never to a smaller one or a multiple of that, even where the two lattices match, so it usually meets the face at many different sites. The work of adhesion is the work to part them, or twice the metal's surface energy if that is less. The contact angle follows from it by the Young–Dupré equation.", "method": "r²SCAN+rVV10 with PAW at 450 eV, in the DFT code. The learned potential PET-MAD searched for the face's reconstruction and the film's placing, and DFT relaxed the lowest that it found, with the ceramic's lower half held and the film's outer layers rigid. There is no dipole correction. Each material's crystal and surface energy, and an insulator's band edges, were calculated once beforehand, and aren't among this design's timed runs.", "check_against_measurements": {"summary": "The work of adhesion was compared with published wetting, mostly read at second hand (Samsonov 1980, Xiao 1996, Nicholas 1998, Frage 2002, and others). Nearly all is of liquid drops, whose works were divided by 0.78, the median ratio of the liquids' measured tensions to the calculated surface energies. Only six pairs on these crystals were scored, too few for a verdict. Changes between Ag, Cu, Co and Ni on TiN were 0.89 J/m² off, against 1.68 for predicting none. The one change of substrate was 2.7 J/m² off, against a single doubtful angle for Co on ZrN, so the least change is supported only for a change of metal. On TiN and TiC, Ag, Cu, Co and Sn came out 0.5 to 1.2 J/m² too high. Pairs that reacted in the laboratory or were disputed were left out, though some are allowed here, such as Co on TiC. The angle was not scored, and the height is unchecked. Those six are all on the rock salt structure. Two that were found later, Cu on Mo₂C and Ag on Ti₂SnC, were missed by 0.1 and 0.2 J/m². The second was calculated to wet fully, so its value is just twice silver's surface energy. The other structures are unchecked, as are films of Sb, Bi and compounds.", "properties": {"work of adhesion": {"bar": "missed, with an error in a change of 1.30 J/m² where at most 0.45 was allowed, on 4 independent changes where 8 were needed", "least_change_taken_as_resolved": "1.5 J/m²"}}}, "warnings": ["This face's ending names its highest atoms, or an ionic crystal's highest cation, which needn't make up its whole outer plane.", "To fit the cell, the film is strained by over 7% in one direction, far more than a thick film would hold. The work to part is that strained film's, while the metal's surface energy, which sets the contact angle and caps the work of adhesion, is the unstrained one.", "The film is perfectly ordered, and none of its elements is let gather at a face. Its contact angle is only formal."], "work_of_adhesion_J_per_m2": 3.63, "work_to_part_J_per_m2": 3.63, "work_to_part_before_sides_relax_J_per_m2": 4.51, "work_to_part_by_PET_MAD_J_per_m2": 3.24, "given_back_as_sides_relax_J_per_m2": {"film": 0.27, "ceramic": 0.61}, "contact_angle_degrees": 69, "metal_surface_energy_J_per_m2": 2.67, "ceramic_surface_energy_mean_of_both_faces_J_per_m2": 2.78, "first_layer_above_highest_ceramic_atom_angstrom": 1.41, "first_layer_to_nearest_ceramic_atom": {"Al–Ta": {"least_angstrom": 2.68, "mean_angstrom": 2.79, "film_atoms": 9, "film_atoms_near_the_least": 9, "near_means_within_angstrom": 0.35}, "Al–N": {"least_angstrom": 1.93, "mean_angstrom": 2.82, "film_atoms": 9, "film_atoms_near_the_least": 2, "near_means_within_angstrom": 0.35}, "Co–Ta": {"least_angstrom": 2.47, "mean_angstrom": 2.65, "film_atoms": 9, "film_atoms_near_the_least": 9, "near_means_within_angstrom": 0.35}, "Co–N": {"least_angstrom": 1.9, "mean_angstrom": 2.81, "film_atoms": 9, "film_atoms_near_the_least": 2, "near_means_within_angstrom": 0.35}}, "in_the_top_angstrom_of_a_cell_of_the_bare_face": "3 N and 2 Ta", "area_angstrom2": 102.1, "film_principal_strains": [0.0816, -0.0658], "angle_as_laid_between_film_shortest_in_plane_bond_and_face_shortest_repeat_degrees": 0.0, "k_mesh": [3, 2, 1], "crystals": ["Ta₂N is indexed in P-31m, with a = 5.279 Å, c = 4.921 Å, as DFT relaxed it. It started from the Materials Project's entry mp-1079438, which PET-MAD relaxed first.", "CoAl is indexed in Pm-3m, with a = 2.818 Å, as DFT relaxed it. It started from the Materials Project's entry mp-284, which PET-MAD relaxed first."], "structure_relaxed_by_PET_MAD": {"cell_angstrom": [[-5.792, 7.075, 0.0], [-8.641, -7.075, 0.0], [0.0, 0.0, 26.687]], "elements": ["Ta", "Ta", "Ta", "Ta", "Ta", "Ta", "N", "N", "N", "N", "Ta", "Ta", "Ta", "Ta", "Ta", "Ta", "N", "N", "Ta", "Ta", "Ta", "Ta", "Ta", "Ta", "N", "N", "N", "N", "Ta", "Ta", "Ta", "Ta", "Ta", "Ta", "N", "N", "Ta", "Ta", "Ta", "Ta", "Ta", "Ta", "N", "N", "N", "N", "Ta", "Ta", "Ta", "Ta", "Ta", "Ta", "N", "N", "Ta", "Ta", "Ta", "Ta", "Ta", "Ta", "N", "N", "N", "N", "Ta", "Ta", "Ta", "Ta", "Ta", "Ta", "N", "N", "Al", "Al", "Al", "Al", "Al", "Al", "Al", "Al", "Al", "Co", "Co", "Co", "Co", "Co", "Co", "Co", "Co", "Co", "Al", "Al", "Al", "Al", "Al", "Al", "Al", "Al", "Al", "Co", "Co", "Co", "Co", "Co", "Co", "Co", "Co", "Co", "Al", "Al", "Al", "Al", "Al", "Al", "Al", "Al", "Al", "Co", "Co", "Co", "Co", "Co", "Co", "Co", "Co", "Co", "Al", "Al", "Al", "Al", "Al", "Al", "Al", "Al", "Al", "Co", "Co", "Co", "Co", "Co", "Co", "Co", "Co", "Co"], "positions_angstrom": [[-5.259, 1.602, 5.676], [-12.475, 1.602, 5.676], [-8.592, -3.21, 5.649], [-7.167, 3.865, 5.649], [-10.634, -0.716, 5.649], [-3.417, -0.716, 5.649], [-8.851, -5.278, 5.5], [-7.426, 1.796, 5.5], [-12.713, -0.562, 5.501], [-5.496, -0.562, 5.501], [-4.311, 4.387, 5.88], [-5.735, -2.687, 5.88], [-2.342, 1.981, 5.88], [-9.558, 1.981, 5.88], [-7.58, -0.298, 5.95], [-6.156, 6.776, 5.95], [-9.099, -1.542, 6.813], [-7.674, 5.533, 6.813], [-10.605, -2.775, 7.81], [-9.181, 4.3, 7.81], [-8.698, -5.167, 7.843], [-7.274, 1.908, 7.843], [-12.574, -0.433, 7.844], [-5.357, -0.433, 7.844], [-4.104, 4.486, 7.971], [-5.528, -2.589, 7.971], [-2.204, 2.166, 7.97], [-9.42, 2.166, 7.97], [-2.381, 0.018, 8.198], [-9.597, 0.018, 8.198], [-6.243, 4.736, 8.197], [-7.668, -2.338, 8.197], [-4.323, 2.368, 8.208], [-11.54, 2.368, 8.208], [-5.792, 1.166, 9.18], [-7.217, -5.908, 9.18], [-7.289, -0.046, 10.18], [-0.065, -0.06, 10.186], [-3.916, 4.663, 10.179], [-5.31, -2.404, 10.197], [-1.997, 2.326, 10.183], [-9.2, 2.339, 10.2], [-2.18, 0.183, 10.409], [-9.407, 0.202, 10.4], [-6.035, 4.906, 10.432], [-7.46, -2.173, 10.381], [-6.274, 2.773, 10.473], [-7.718, -4.299, 10.465], [-4.314, 0.35, 10.454], [-11.536, 0.391, 10.492], [-9.61, -1.94, 10.591], [-8.164, 5.114, 10.637], [-11.105, -3.182, 11.58], [-3.866, -3.187, 11.634], [-3.93, 2.66, 12.59], [-5.404, -4.374, 12.602], [-2.073, 0.426, 12.599], [-9.26, 0.387, 12.609], [-5.822, 5.006, 12.702], [-7.251, -2.054, 12.548], [-6.02, 2.865, 12.534], [-7.503, -4.159, 12.522], [-4.195, 0.55, 12.495], [-11.397, 0.557, 12.578], [-11.612, -1.527, 12.799], [-4.358, -1.527, 12.923], [-9.568, -3.878, 12.88], [-8.068, 3.115, 12.908], [-6.26, 0.786, 12.83], [-13.474, 0.861, 12.93], [-7.746, -0.424, 13.7], [-0.545, -0.352, 13.72], [-14.963, 1.78, 15.231], [-11.383, -0.459, 15.273], [-22.34, -2.977, 15.227], [-16.234, -0.586, 15.208], [-12.707, -2.901, 15.078], [-17.556, -2.831, 15.228], [-13.97, -5.228, 15.25], [-18.759, -5.194, 15.093], [-20.976, -0.635, 15.21], [-17.336, 1.864, 15.008], [-13.737, -0.672, 15.124], [-16.102, 4.255, 15.023], [-18.624, -0.488, 15.201], [-15.151, -2.921, 15.224], [-19.962, -2.892, 14.997], [-16.362, -5.232, 15.154], [-12.545, 1.81, 15.256], [-17.648, -7.526, 15.157], [-16.719, 3.026, 17.119], [-13.175, 0.62, 17.195], [-9.65, -1.715, 17.161], [-17.987, 0.693, 17.176], [-14.466, -1.724, 17.19], [-19.268, -1.717, 17.162], [-15.742, -4.092, 17.2], [-20.542, -4.05, 17.182], [-16.997, -6.434, 17.184], [-15.589, 0.638, 17.206], [-12.069, -1.717, 17.187], [-14.316, 2.99, 17.227], [-16.872, -1.705, 17.219], [-13.324, -4.048, 17.2], [-18.15, -4.072, 17.197], [-20.39, 0.63, 17.221], [-19.387, -6.412, 17.203], [-21.675, -1.726, 17.2], [-14.947, 1.824, 19.194], [-11.412, -0.534, 19.194], [-22.311, -2.893, 19.194], [-16.223, -0.534, 19.194], [-12.689, -2.893, 19.194], [-17.5, -2.893, 19.194], [-13.965, -5.251, 19.194], [-18.777, -5.251, 19.194], [-21.034, -0.534, 19.194], [-17.352, 1.824, 19.194], [-13.818, -0.534, 19.194], [-16.076, 4.182, 19.194], [-18.629, -0.534, 19.194], [-15.094, -2.893, 19.194], [-19.906, -2.893, 19.194], [-16.371, -5.251, 19.194], [-12.541, 1.824, 19.194], [-17.648, -7.609, 19.194], [-16.714, 3.003, 21.187], [-13.179, 0.645, 21.187], [-9.645, -1.714, 21.187], [-17.99, 0.645, 21.187], [-14.456, -1.714, 21.187], [-19.267, -1.714, 21.187], [-15.733, -4.072, 21.187], [-20.544, -4.072, 21.187], [-17.009, -6.43, 21.187], [-15.585, 0.645, 21.187], [-12.05, -1.714, 21.187], [-14.308, 3.003, 21.187], [-16.862, -1.714, 21.187], [-13.327, -4.072, 21.187], [-18.138, -4.072, 21.187], [-20.396, 0.645, 21.187], [-19.415, -6.43, 21.187], [-21.673, -1.714, 21.187]]}, "structure_relaxed_by_DFT": {"cell_angstrom": [[-5.792, 7.075, 0.0], [-8.641, -7.075, 0.0], [0.0, 0.0, 26.687]], "elements": ["Ta", "Ta", "Ta", "Ta", "Ta", "Ta", "N", "N", "N", "N", "Ta", "Ta", "Ta", "Ta", "Ta", "Ta", "N", "N", "Ta", "Ta", "Ta", "Ta", "Ta", "Ta", "N", "N", "N", "N", "Ta", "Ta", "Ta", "Ta", "Ta", "Ta", "N", "N", "Ta", "Ta", "Ta", "Ta", "Ta", "Ta", "N", "N", "N", "N", "Ta", "Ta", "Ta", "Ta", "Ta", "Ta", "N", "N", "Ta", "Ta", "Ta", "Ta", "Ta", "Ta", "N", "N", "N", "N", "Ta", "Ta", "Ta", "Ta", "Ta", "Ta", "N", "N", "Al", "Al", "Al", "Al", "Al", "Al", "Al", "Al", "Al", "Co", "Co", "Co", "Co", "Co", "Co", "Co", "Co", "Co", "Al", "Al", "Al", "Al", "Al", "Al", "Al", "Al", "Al", "Co", "Co", "Co", "Co", "Co", "Co", "Co", "Co", "Co", "Al", "Al", "Al", "Al", "Al", "Al", "Al", "Al", "Al", "Co", "Co", "Co", "Co", "Co", "Co", "Co", "Co", "Co", "Al", "Al", "Al", "Al", "Al", "Al", "Al", "Al", "Al", "Co", "Co", "Co", "Co", "Co", "Co", "Co", "Co", "Co"], "positions_angstrom": [[-5.259, 1.602, 5.676], [-12.475, 1.602, 5.676], [-8.592, -3.21, 5.649], [-7.167, 3.865, 5.649], [-10.634, -0.716, 5.649], [-3.417, -0.716, 5.649], [-8.851, -5.278, 5.5], [-7.426, 1.796, 5.5], [-12.713, -0.562, 5.501], [-5.496, -0.562, 5.501], [-4.311, 4.387, 5.88], [-5.735, -2.687, 5.88], [-2.342, 1.981, 5.88], [-9.558, 1.981, 5.88], [-7.58, -0.298, 5.95], [-6.156, 6.776, 5.95], [-9.099, -1.542, 6.813], [-7.674, 5.533, 6.813], [-10.605, -2.775, 7.81], [-9.181, 4.3, 7.81], [-8.698, -5.167, 7.843], [-7.274, 1.908, 7.843], [-12.574, -0.433, 7.844], [-5.357, -0.433, 7.844], [-4.104, 4.486, 7.971], [-5.528, -2.589, 7.971], [-2.204, 2.166, 7.97], [-9.42, 2.166, 7.97], [-2.381, 0.018, 8.198], [-9.597, 0.018, 8.198], [-6.243, 4.736, 8.197], [-7.668, -2.338, 8.197], [-4.323, 2.368, 8.208], [-11.54, 2.368, 8.208], [-5.792, 1.166, 9.18], [-7.217, -5.908, 9.18], [-7.287, -0.038, 10.164], [-0.052, -0.049, 10.2], [-3.913, 4.679, 10.159], [-5.316, -2.397, 10.176], [-1.98, 2.32, 10.16], [-9.199, 2.331, 10.171], [-2.167, 0.17, 10.385], [-9.393, 0.182, 10.37], [-6.048, 4.919, 10.391], [-7.472, -2.164, 10.363], [-6.271, 2.774, 10.479], [-7.715, -4.298, 10.471], [-4.316, 0.364, 10.457], [-11.532, 0.406, 10.489], [-9.617, -1.953, 10.542], [-8.178, 5.111, 10.574], [-11.118, -3.203, 11.544], [-3.888, -3.2, 11.586], [-3.968, 2.64, 12.524], [-5.436, -4.409, 12.547], [-2.089, 0.393, 12.582], [-9.258, 0.367, 12.582], [-5.835, 5.001, 12.643], [-7.283, -2.066, 12.52], [-6.044, 2.876, 12.541], [-7.521, -4.162, 12.538], [-4.196, 0.538, 12.489], [-11.408, 0.534, 12.573], [-11.67, -1.536, 12.763], [-4.404, -1.543, 12.904], [-9.612, -3.908, 12.862], [-8.118, 3.1, 12.869], [-6.303, 0.777, 12.78], [-13.511, 0.827, 12.88], [-7.751, -0.433, 13.697], [-0.579, -0.403, 13.714], [-14.958, 1.776, 15.2], [-11.369, -0.477, 15.229], [-22.316, -2.989, 15.197], [-16.235, -0.588, 15.203], [-12.683, -2.935, 15.021], [-17.528, -2.844, 15.178], [-13.963, -5.265, 15.193], [-18.764, -5.204, 15.026], [-20.958, -0.651, 15.171], [-17.321, 1.839, 14.979], [-13.714, -0.705, 15.074], [-16.053, 4.197, 15.016], [-18.616, -0.508, 15.15], [-15.123, -2.968, 15.161], [-19.956, -2.886, 14.937], [-16.384, -5.248, 15.12], [-12.553, 1.809, 15.169], [-17.649, -7.537, 15.147], [-16.723, 3.003, 17.081], [-13.168, 0.605, 17.128], [-9.65, -1.722, 17.125], [-17.983, 0.673, 17.129], [-14.465, -1.747, 17.13], [-19.266, -1.738, 17.114], [-15.737, -4.104, 17.146], [-20.542, -4.074, 17.119], [-16.997, -6.441, 17.143], [-15.58, 0.624, 17.155], [-12.063, -1.744, 17.131], [-14.324, 2.985, 17.176], [-16.876, -1.712, 17.174], [-13.321, -4.073, 17.142], [-18.146, -4.085, 17.129], [-20.387, 0.609, 17.162], [-19.39, -6.417, 17.154], [-21.677, -1.736, 17.151], [-14.952, 1.814, 19.146], [-11.418, -0.544, 19.146], [-22.316, -2.903, 19.146], [-16.229, -0.544, 19.146], [-12.694, -2.903, 19.146], [-17.505, -2.903, 19.146], [-13.971, -5.261, 19.146], [-18.782, -5.261, 19.146], [-21.04, -0.544, 19.146], [-17.358, 1.814, 19.146], [-13.823, -0.544, 19.146], [-16.081, 4.172, 19.146], [-18.634, -0.544, 19.146], [-15.1, -2.903, 19.146], [-19.911, -2.903, 19.146], [-16.376, -5.261, 19.146], [-12.546, 1.814, 19.146], [-17.653, -7.619, 19.146], [-16.719, 2.993, 21.138], [-13.185, 0.635, 21.138], [-9.65, -1.724, 21.138], [-17.996, 0.635, 21.138], [-14.462, -1.724, 21.138], [-19.273, -1.724, 21.138], [-15.738, -4.082, 21.138], [-20.549, -4.082, 21.138], [-17.015, -6.44, 21.138], [-15.59, 0.635, 21.138], [-12.056, -1.724, 21.138], [-14.314, 2.993, 21.138], [-16.867, -1.724, 21.138], [-13.333, -4.082, 21.138], [-18.144, -4.082, 21.138], [-20.402, 0.635, 21.138], [-19.42, -6.44, 21.138], [-21.678, -1.724, 21.138]]}, "run_times": ["search of a film's placings with PET-MAD (144 atoms): 90 s on 16 vCPUs (AMD EPYC).", "r²SCAN+rVV10 relaxation of a slab, 5 runs (72 to 144 atoms): 49 to 404 s each on 16 vCPUs (AMD EPYC, Intel Xeon)."]}